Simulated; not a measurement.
{"formula": "AgVOF4", "space_group": "P2_1/c", "property": "effective masses", "method": {"name": "r²SCAN without spin–orbit coupling or phonons, as the bare bands' conductivity masses, averaged over each edge's carriers at 300 K", "program": "The DFT code and BoltzTraP2 26.3.1"}, "notes": ["A carrier's mass is the harmonic mean over directions.", "The distance to the next band is the least at one k-point, among the states within 0.1 eV of the edge.", "A density-of-states mass gives the effective density of states at 300 K, and can lie under the conductivity mass where a band isn't parabolic.", "Values are capped at 50 mₑ. A heavier mass is only rough, and the interpolation's noise can make it far too light.", "Coordinates of k are in the reciprocal axes of the conventional cell.", "The remaining notes are on the crystal's structure and ground state.", "A crystal with this formula and space group has been made, but this one began from another, predicted structure, and needn't have the same arrangement of atoms.", "r²SCAN puts Cu's and Ag's filled d levels too high, so such a compound's gap is typically 1 to 2 eV too narrow, and can close."], "caution": "Some of these results are doubtful; see the notes after them.", "structure": {"cell": {"a": 5.44, "b": 4.912, "c": 13.812, "beta": 98.49}, "sites": [["Ag", "4e", 0.174, -0.0317, 0.4158], ["V", "4e", 0.3411, -0.0018, 0.1419], ["O", "4e", 0.1692, 0.7036, 0.5712], ["F", "4e", 0.1164, 0.2875, 0.6878], ["F", "4e", 0.3892, 0.2216, 0.5599], ["F", "4e", 0.3508, 0.3906, 0.3718], ["F", "4e", 0.3809, 0.6749, 0.7592]], "relaxed_in": "r²SCAN", "starting_structure": "a calculated one from the Alexandria database"}, "values": {"electron_mass_mₑ": "over 50", "electron_masses_by_direction_mₑ": {"at 13° from a": 33, "along b": "over 50", "at 13° from the normal to the ab plane": "over 50"}, "electron_density_of_states_mass_mₑ": 35, "effective_density_of_conduction_states_at_300_K_per_cm3": 5.2e+21, "conduction_bottom_at": "near k = (0.43, 0.41, 0.15)", "distance_to_the_next_conduction_band_eV": 0.0, "hole_mass_mₑ": 6.7, "hole_masses_by_direction_mₑ": {"along b": 4.4, "along a": 4.5, "normal to the ab plane": "over 50"}, "hole_density_of_states_mass_mₑ": 9.0, "effective_density_of_valence_states_at_300_K_per_cm3": 6.8e+20, "valence_top_at": "zone-boundary point k = (0.5, 0, 0)", "distance_to_the_next_valence_band_eV": 0.0}, "ground_state": {"method": "r²SCAN", "program": "dft", "energy_above_hull_meV_per_atom": 0, "magnetic_order": "none"}, "notes_on_the_results": {"notes": ["The conduction band comes within 0.02 eV of its bottom at the zone-boundary point k = (0.5, 0, 0) too.", "Electrons, whose edge lies at a point near k = (0.43, 0.41, 0.15): 33.1 mₑ at 13° from a, 61 along b and 110 at 13° from the normal to the ab plane, with a harmonic mean of 54. Their band comes within 0.02 eV of that edge at the zone-boundary point k = (0.5, 0, 0), where the gap counts as direct. Their density-of-states mass, with all bands and valleys, is 35.1 mₑ. At the edge's own wavevector, the next band lies 0.01 eV higher. Among the states within 0.1 eV of the edge, that vertical distance falls to zero.", "Holes, whose edge lies at the zone-boundary point k = (0.5, 0, 0): 4.38 mₑ along b, 4.55 along a and 760 normal to the ab plane, with a harmonic mean of 6.68. Their density-of-states mass, with all bands and valleys, is 8.99 mₑ. At the edge's own wavevector, the next band lies 0.01 eV lower. Among the states within 0.1 eV of the edge, that vertical distance falls to zero.", "The gap of these bands, 1.80 eV, is well under HSE06's with spin–orbit coupling, 3.23, so their edges may be other states than the real ones, or have other shapes.", "A check of the slopes at some points suggests that the interpolation makes the electrons about 9% too heavy.", "The remaining notes are on the crystal's structure and ground state.", "The crystal's relaxation moved far from the starting structure."], "on_the_method": {"known_error": "We have no test on bands as narrow as its electrons' and holes', whose masses depend strongly on the functional, and whose real carriers often hop as small polarons."}}, "run_times": {"this_property": ["r²SCAN single point with band energies, 5 runs (28 atoms, 32 k-points): from 13 s (bands at 46 k-points) to 49 s (bands at 320 k-points) on 16 vCPUs (AMD EPYC), summing to 2.6 min.", "r²SCAN single point with band energies (28 atoms, 32 k-points, bands at 1 k-point): 21 s on 4 vCPUs (AMD EPYC).", "BoltzTraP2, band interpolation and Boltzmann transport (28 atoms, 14 bands, 382 irreducible k-points): 7 s on 4 vCPUs (AMD EPYC).", "Together these used 43 vCPU-minutes."]}}